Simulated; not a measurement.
{"formula": "Ag2FeTeO6", "space_group": "P2_1/c", "property": "electric field gradients and quadrupole couplings", "method": {"name": "r²SCAN+U (U = 2.5 eV on Fe)", "program": "dft", "known_error": "In our tests on 74 crystals, none a known magnet or with a U, 83 quadrupole couplings lay typically 10% from the measured ones, but small ones can be far off, and in four salts with nearly degenerate d orbitals Fe's Mössbauer splittings were mostly 1.6 to 3 times too large."}, "notes": ["The gradients are for atoms at rest. Vzz is the tensor's principal value of largest size. A coupling is the size of eQVzz/h, for the isotope's tabulated quadrupole moment Q (Stone, IAEA, INDC(NDS)-0833, 2021). A site's number counts its element's sites in the structure's order.", "Spin–orbit coupling is left out, which can move the gradients at and beside Te. In our tests it moved some heavy elements' by next to nothing, and Bi's in Bi₂Se₃ by over half.", "The remaining notes are on the crystal's structure and ground state.", "r²SCAN+U can choose the wrong magnetic order, or give one to a crystal that really has none."], "caution": "Some of these results are doubtful; see the notes after them.", "structure": {"cell": {"a": 5.475, "b": 5.462, "c": 9.401, "beta": 125.55}, "sites": [["Ag", "4e", 0.2514, 0.0075, 0.7496], ["Fe", "2a", 0, 0, 0], ["Te", "2d", 0.5, 0, 0.5], ["O", "4e", 0.1696, 0.1728, 0.4801], ["O", "4e", 0.2972, 0.0148, 0.253], ["O", "4e", 0.3086, 0.6889, 0.4801]], "relaxed_in": "r²SCAN+U (U = 2.5 eV on Fe)", "starting_structure": "a calculated one from the Alexandria database"}, "values": {"sites": {"Ag": {"Vzz_1e21_V_per_m2": 2.18, "asymmetry": 0.36}, "Fe": {"Vzz_1e21_V_per_m2": -4.87, "asymmetry": 0.06}, "Te": {"Vzz_1e21_V_per_m2": -3.43, "asymmetry": 0.19}, "O1": {"Vzz_1e21_V_per_m2": 10.3, "asymmetry": 0.55, "Vzz_axis": "towards a neighbouring Te", "isotope": "17O", "quadrupole_coupling_size_MHz": 6.37, "highest_NQR_line_MHz": 1.81}, "O2": {"Vzz_1e21_V_per_m2": 12.4, "asymmetry": 0.05, "Vzz_axis": "towards a neighbouring Te", "isotope": "17O", "quadrupole_coupling_size_MHz": 7.69, "highest_NQR_line_MHz": 2.31}, "O3": {"Vzz_1e21_V_per_m2": 10.3, "asymmetry": 0.55, "Vzz_axis": "towards a neighbouring Te", "isotope": "17O", "quadrupole_coupling_size_MHz": 6.4, "highest_NQR_line_MHz": 1.82}}}, "ground_state": {"method": "r²SCAN+U", "program": "dft", "energy_above_hull_meV_per_atom": 77, "magnetic_order": "ferrimagnetic"}, "notes_on_the_results": {"notes": ["By Löwdin's projections, O1's p orbital along the axis of Vzz holds 1.53 electrons, and the two across it 1.78 each on average; O2's p orbital along the axis of Vzz holds 1.51 electrons, and the two across it 1.82 each on average; O3's p orbital along the axis of Vzz holds 1.53 electrons, and the two across it 1.79 each on average. These counts move charge from anions to cations, so they compare only between sites with like neighbours, and to about 0.03 electron. In our tests such counts followed large changes of a gradient, but not always those of about 10%.", "At Ag, Fe and Te, a coarser mesh of k-points may change the gradient by up to a quarter, or by 0.04 × 10²¹ V/m² where it is small.", "The gradients are those of the magnetic state, whose order, uneven filling of the orbitals or slight distortion can give a site a gradient or an asymmetry that the structure's symmetry forbids. Where it makes a site's atoms differ, the largest is given. Vzz runs from +9.7 to +10.3 at O1, from +9.8 to +10.3 at O3, from +2.06 to +2.18 at Ag, from −4.87 to −4.34 at Fe and from −3.43 to −1.90 at Te. An NQR line leaves out the hyperfine field of that order, which would split it.", "The remaining notes are on the crystal's structure and ground state.", "In its magnetic order, a distortion strains the crystal by up to 0.2% and shifts atoms by up to 0.03 Å, which is averaged out in the structure that is given.", "The electrons with a U may settle in several states, and this is the lowest that a search found in this cell.", "The crystal comes out as a metal with its U, which suits insulators: a U favours moments, and an order of charges or orbitals that would open a gap can be missed."]}, "run_times": {"this_property": ["r²SCAN+U single point with electric field gradients, 2 runs (20 atoms, spin-polarised): 2.2 min (392 k-points) and 3.9 min (810 k-points) on 16 vCPUs (AMD EPYC).", "r²SCAN+U single point (20 atoms, 392 k-points, spin-polarised): 2.2 min on 16 vCPUs (AMD EPYC).", "Together these used 2.2 vCPU-hours."]}}